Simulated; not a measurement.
{"formula": "Ca2Rh3O8", "space_group": "C2/m", "property": "electric field gradients and quadrupole couplings", "method": {"name": "r²SCAN", "program": "dft", "known_error": "In our tests on 74 crystals, none a known magnet or with a U, 83 quadrupole couplings lay typically 10% from the measured ones, but small ones can be far off, and in four salts with nearly degenerate d orbitals Fe's Mössbauer splittings were mostly 1.6 to 3 times too large."}, "notes": ["The gradients are for atoms at rest. Vzz is the tensor's principal value of largest size. A coupling is the size of eQVzz/h, for the isotope's tabulated quadrupole moment Q (Stone, IAEA, INDC(NDS)-0833, 2021). A site's number counts its element's sites in the structure's order.", "The remaining notes are on the crystal's structure and ground state.", "r²SCAN can choose the wrong magnetic order, or give one to a crystal that really has none."], "caution": "Some of these results are doubtful; see the notes after them.", "structure": {"cell": {"a": 10.984, "b": 6.149, "c": 5.197, "beta": 110.42}, "sites": [["Ca", "4i", 0.2751, 0, 0.8369], ["Rh", "2a", 0, 0, 0], ["Rh", "4h", 0, 0.2564, 0.5], ["O", "4i", 0.0999, 0, 0.4137], ["O", "4i", 0.3992, 0, 0.5564], ["O", "8j", 0.1052, 0.2226, 0.8966]], "relaxed_in": "r²SCAN", "starting_structure": "a calculated one from the Alexandria database"}, "values": {"sites": {"Ca": {"Vzz_1e21_V_per_m2": -2.17, "asymmetry": 0.06, "isotope": "43Ca", "quadrupole_coupling_size_MHz": 2.14, "highest_NQR_line_MHz": 0.458}, "Rh1": {"Vzz_1e21_V_per_m2": -9.24, "asymmetry": 0.22}, "Rh2": {"Vzz_1e21_V_per_m2": 6.77, "asymmetry": 0.93}, "O1": {"Vzz_1e21_V_per_m2": -4.74, "asymmetry": 0.11, "Vzz_axis": "at 74° to its shortest bond (to Rh)", "isotope": "17O", "quadrupole_coupling_size_MHz": 2.93, "highest_NQR_line_MHz": 0.878}, "O2": {"Vzz_1e21_V_per_m2": 4.67, "asymmetry": 0.04, "Vzz_axis": "along b", "isotope": "17O", "quadrupole_coupling_size_MHz": 2.89, "highest_NQR_line_MHz": 0.867}, "O3": {"Vzz_1e21_V_per_m2": -6.89, "asymmetry": 0.71, "Vzz_axis": "at 86° to its shortest bond (to Rh)", "isotope": "17O", "quadrupole_coupling_size_MHz": 4.27, "highest_NQR_line_MHz": 1.19}}}, "ground_state": {"method": "r²SCAN", "program": "dft", "energy_above_hull_meV_per_atom": 17, "magnetic_order": "antiferromagnetic"}, "notes_on_the_results": {"notes": ["By Löwdin's projections, O1's p orbital along the axis of Vzz holds 1.71 electrons, and the two across it 1.61 each on average; O2's p orbital along the axis of Vzz holds 1.54 electrons, and the two across it 1.64 each on average; O3's p orbital along the axis of Vzz holds 1.74 electrons, and the two across it 1.59 each on average. These counts move charge from anions to cations, so they compare only between sites with like neighbours, and to about 0.03 electron. In our tests an imbalance of under 0.2 electron followed the gradient poorly.", "The gradients are those of the magnetic state, whose order, uneven filling of the orbitals or slight distortion can give a site a gradient or an asymmetry that the structure's symmetry forbids. Where it makes a site's atoms differ, the largest is given. Vzz runs from −6.89 to −6.62 at O3. An NQR line leaves out the hyperfine field of that order, which would split it.", "Where the asymmetry is near 1, Vzz's sign and axis say little.", "The remaining notes are on the crystal's structure and ground state.", "In its magnetic order, a distortion strains the crystal by up to 0.3% and shifts atoms by up to 0.01 Å, which is averaged out in the structure that is given.", "Without a U, the gap in r²SCAN of a compound with moments on an open d shell can be several times too narrow.", "The ground state leaves out spin–orbit coupling, which is strong on Rh, and can change or remove the moments, and with them the order and any gap."]}, "run_times": {"this_property": ["r²SCAN single point with electric field gradients (26 atoms, 256 k-points, spin-polarised): 76 s on 16 vCPUs (AMD EPYC).", "r²SCAN single point (26 atoms, 256 k-points, spin-polarised): 99 s on 16 vCPUs (AMD EPYC).", "Together these used 47 vCPU-minutes."]}}